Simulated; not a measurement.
{"formula": "KNaMn2F6", "space_group": "Cm", "property": "band gap", "method": {"name": "HSE06, without phonons or spin–orbit coupling", "program": "dft"}, "notes": ["Excitations within a partly filled d shell can absorb light far below this gap.", "Coordinates of k are in the reciprocal axes of the conventional cell.", "The remaining notes are on the crystal's structure and ground state.", "r²SCAN+U can choose the wrong magnetic order, or give one to a crystal that really has none."], "values": {"band_gap_eV": 5.03, "gap_type": "indirect", "valence_top_at": "zone-boundary point k = (0.5, 0.5, −0.5)", "conduction_bottom_at": "Γ", "least_direct_gap_eV": 5.12, "least_direct_gap_at": "Γ", "sizes_of_the_largest_moments_within_atomic_spheres_μB": {"Mn": 4.25}}, "structure": {"cell": {"a": 8.177, "b": 8.106, "c": 5.79, "beta": 134.08}, "sites": [["K", "2a", 0, 0, 0], ["Na", "2a", 0.4749, 0, 0.0109], ["Mn", "4b", 0.004, 0.2516, 0.5115], ["F", "2a", 0.0555, 0, 0.4913], ["F", "2a", 0.4984, 0, 0.6269], ["F", "4b", 0.2338, 0.3127, 0.4666], ["F", "4b", 0.2679, 0.2074, 0.0113]], "relaxed_in": "r²SCAN+U (U = 1.7 eV on Mn)", "starting_structure": "a calculated one from the Alexandria database"}, "ground_state": {"method": "r²SCAN+U", "program": "dft", "energy_above_hull_meV_per_atom": 19, "band_gap_eV": 3.94, "magnetic_order": "antiferromagnetic"}, "notes_on_the_results": {"on_the_method": {"known_error": "We have no test on such salts of divalent manganese, and in our tests on ten ionic halides without moments, to which it gave 4 to 6 eV, HSE06 was 1.1 to 2.6 eV narrower than the measured band gap."}}, "run_times": {"this_property": ["HSE06 single point with band energies (10 atoms, 48 k-points, bands at 4 k-points, spin-polarised): 62 s on 16 vCPUs (Intel Xeon)."]}}